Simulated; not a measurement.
{"formula": "Cs2NaLuBi2", "space_group": "Ibam", "property": "spin–orbit splittings at the band edges", "method": {"name": "r²SCAN with spin–orbit coupling", "program": "dft", "known_error": "In our tests on 11 semiconductors with no atom heavier than tellurium, r²SCAN's split-off energies were typically 5% under the measured ones (in Carrier and Wei, arXiv:cond-mat/0403409), while its gaps are usually too narrow, and its spin splittings have had only one test against measurement (Sakano et al., arXiv:1205.3005)."}, "notes": ["The bands, and so the gap, were made self-consistent with spin–orbit coupling, with no atom moved.", "The crystal has an inversion, which with time reversal keeps every level twofold, so no band's spins are split.", "Coordinates of k are in the reciprocal axes of the conventional cell.", "The remaining notes are on the crystal's structure and ground state.", "Without spin–orbit coupling, the gap in r²SCAN+rVV10 of a compound of Pb, Bi or Po can be far wider than the real one, as it is in PbTe and Bi₂Te₃.", "With spin–orbit coupling a gap in r²SCAN+rVV10 is usually too narrow, so it needn't be nearer the real one than the gap without."], "structure": {"cell": {"a": 7.598, "b": 17.593, "c": 7.508}, "sites": [["Cs", "8j", 0.2181, 0.1788, 0], ["Na", "4a", 0, 0, 0.25], ["Lu", "4b", 0.5, 0, 0.25], ["Bi", "8j", 0.2239, 0.4047, 0]], "relaxed_in": "r²SCAN+rVV10", "starting_structure": "a guess, made by putting other elements into another crystal's structure, and relaxing or resizing it with learned potentials"}, "values": {"r²SCAN_gap_without_the_coupling_eV": 1.28, "r²SCAN_gap_with_the_coupling_eV": 1.13, "valence_top_at": "near k = (0.5, 0, 0)", "conduction_bottom_at": "Γ", "valence_spin_splitting_meV": 0, "valence_spin_splitting_coefficient_α_eV_Å": 0, "conduction_spin_splitting_meV": 0, "conduction_spin_splitting_coefficient_α_eV_Å": 0}, "ground_state": {"method": "r²SCAN+rVV10", "program": "dft", "energy_above_hull_meV_per_atom": 0, "magnetic_order": "none"}, "notes_on_the_results": {"notes": ["Without the coupling, neither edge is a threefold level that lies clear of the other bands, so no split-off energy is given."]}, "run_times": {"this_property": ["r²SCAN single point, 2 runs (12 atoms): 16 s (3×3×3 k-mesh) and 23 s (75 k-points) on 4 vCPUs (Intel Xeon).", "r²SCAN single point with band energies, 2 runs (12 atoms, 3×3×3 k-mesh): 14 s (bands at 46 k-points) and 30 s (bands at 43 k-points) on 16 vCPUs (Intel Xeon).", "r²SCAN single point with band energies (12 atoms, 3×3×3 k-mesh, bands at 20 k-points): 28 s on 4 vCPUs (Intel Xeon).", "r²SCAN+SOC single point with band energies (12 atoms, 3×3×3 k-mesh, with a search for the band edges over many further k-points): 23 s on 16 vCPUs (Intel Xeon).", "Together these used 22 vCPU-minutes."]}}